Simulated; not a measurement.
{"formula": "CsHoSiS4", "space_group": "P2_12_12_1", "property": "lattice thermal conductivity", "of": {"temperature_K": 600}, "method": {"name": "the phonons' Boltzmann equation with three-phonon, four-phonon and isotope scattering, and wave-like tunnelling between branches, on forces from r²SCAN+rVV10", "program": "Our DFT code, phono3py 4.13 and FourPhonon 1.3, with our own scripts for the force constants", "known_error": "In our test of r²SCAN near 300 K on 7 crystals with such strongly damped phonons, it was typically a factor of 1.4 from the measured value, and mostly too low."}, "notes": ["The conductivity is a mean over directions, for the perfect lattice as it is at 0 K, whether or not that survives to this temperature.", "The force constants were fitted to the forces in 70 randomly displaced supercells, with Born charges found by perturbation theory in our DFT code with r²SCAN.", "The strongest bonds set the cubic forces' share, which says little of a loosely held atom.", "The carriers' medians are weighted by the heat that each mode carries, and that of the free path needn't be the product of the other two. These medians follow whichever modes still carry the heat, so more scattering can raise them.", "The carriers' speed along a direction is only its part that way, and the figures that name no direction are of the mean.", "Branches are counted from the lowest at each wavevector.", "The phonons' mesh has 189 wavevectors, and a listed mode's share of the heat is that of all its equivalent wavevectors together. The modes nearest Γ also stand for the longer waves that the mesh misses, so their shares, and those of the lowest frequencies, depend on the mesh. The four-phonon rates are sampled at random, so the lifetime and share of a mode that is scattered mostly that way can be far off.", "Tunnelling between branches is in the conductivity, and is left out of the shares of the heat and of the medians.", "The 4f levels of Ho, which scatter phonons and hold heat in a real crystal, are left out.", "Wavevectors q are in the reciprocal axes of the conventional cell.", "Our tests of these vibrations against measurement had no crystal with a partly filled 4f shell in the core.", "The remaining notes are on the crystal's structure and ground state.", "Ho is calculated as trivalent, with its 4f electrons held in the core, so their moment and levels are left out. Its PAW file is pslibrary's, regenerated with an added f projector that was set by agreement with VASP.", "The gap in r²SCAN+rVV10 is usually too narrow, but the 4f levels that are left out, above all Pr's and Tb's, can really lie inside a wide gap, and make the real one narrower still."], "caution": "Some of these results are doubtful; see the notes after them.", "values": {"conductivity_W_per_m_K": 0.58, "conductivity_by_axis_W_per_m_K": {"a": 0.6, "b": 0.83, "c": 0.31}, "isotopically_pure_conductivity_W_per_m_K": 0.58, "conductivity_in_100_nm_grains_W_per_m_K": 0.53, "conductivity_by_axis_within_one_100_nm_grain_W_per_m_K": {"a": 0.55, "b": 0.77, "c": 0.28}, "frequency_below_which_heat_is_carried_in_100_nm_grains_cm-1": {"50%": 42, "90%": 166}, "percent_of_heat_by_the_lowest_three_branches_in_100_nm_grains": 31, "lattice_thermal_diffusivity_mm2_per_s": 0.38, "isochoric_heat_capacity_MJ_per_m3_K": 1.53, "heat_carriers": {"median_free_path_nm": 5.8, "median_speed_km_per_s": 1.6, "median_lifetime_ps": 3.9, "percent_of_heat_capacity_that_carries_half_the_heat": 1.5}, "heat_carriers_along_the_best_direction": {"median_speed_km_per_s": 1.2, "median_lifetime_ps": 3.7, "percent_of_heat_capacity_that_carries_half_the_heat": 1.4}, "heat_carriers_along_the_worst_direction": {"median_speed_km_per_s": 1.1, "median_lifetime_ps": 6.4, "percent_of_heat_capacity_that_carries_half_the_heat": 0.18}, "frequency_below_which_heat_is_carried_cm-1": {"50%": 39, "90%": 146}, "percent_of_heat_by_frequency_cm-1": {"0 to 50": 65, "50 to 100": 22, "100 to 150": 3, "150 to 200": 3, "200 to 250": 1, "250 to 300": 2, "over 300": 3}, "percent_of_heat_by_branch": {"1": 14, "2": 15, "3": 6, "4": 7, "5": 12, "6": 6, "7 to 84": 40}, "modes_that_carry_the_most_heat": [{"branch": 2, "at": "q = (1/9, 0, 0)", "equivalent_wavevectors": 2, "frequency_cm-1": 12, "speed_km_per_s": 2.0, "lifetime_ps": 30, "percent_of_heat": 2.6}, {"branch": 1, "at": "q = (0, 1/7, 0)", "equivalent_wavevectors": 2, "frequency_cm-1": 13, "speed_km_per_s": 1.9, "lifetime_ps": 22, "percent_of_heat": 2.5}, {"branch": 1, "at": "q = (1/9, 0, 1/3)", "equivalent_wavevectors": 4, "frequency_cm-1": 16, "speed_km_per_s": 1.8, "lifetime_ps": 15, "percent_of_heat": 2.2}, {"branch": 2, "at": "q = (0, 0, 1/3)", "equivalent_wavevectors": 2, "frequency_cm-1": 11, "speed_km_per_s": 1.6, "lifetime_ps": 30, "percent_of_heat": 2.0}, {"branch": 2, "at": "q = (1/9, 0, 1/3)", "equivalent_wavevectors": 4, "frequency_cm-1": 19, "speed_km_per_s": 1.9, "lifetime_ps": 13, "percent_of_heat": 2.0}, {"branch": 3, "at": "q = (1/9, 0, 0)", "equivalent_wavevectors": 2, "frequency_cm-1": 21, "speed_km_per_s": 2.9, "lifetime_ps": 11, "percent_of_heat": 2.0}, {"branch": 2, "at": "q = (1/9, 1/7, 1/3)", "equivalent_wavevectors": 8, "frequency_cm-1": 24, "speed_km_per_s": 1.9, "lifetime_ps": 6.4, "percent_of_heat": 1.9}, {"branch": 5, "at": "q = (1/9, 1/7, 1/3)", "equivalent_wavevectors": 8, "frequency_cm-1": 36, "speed_km_per_s": 2.4, "lifetime_ps": 3.9, "percent_of_heat": 1.8}], "heat_capacity_weighted_anharmonic_linewidth_percent_of_frequency": 4.8, "cubic_forces_at_classical_thermal_displacements_percent_of_harmonic": 24, "four_phonon_percent_of_heat_carrying_phonons_scattering": 17, "tunnelling_percent_of_conductivity": 26}, "structure": {"cell": {"a": 6.283, "b": 6.644, "c": 17.547}, "sites": [["Cs", "4a", -0.0002, 0.0101, 0.0311], ["Ho", "4a", 0.2076, 0.5183, 0.7281], ["Si", "4a", 0.2099, 0.0202, 0.3328], ["S", "4a", 0.0564, 0.5154, 0.0952], ["S", "4a", 0.0648, 0.7469, 0.8533], ["S", "4a", 0.1029, 0.246, 0.8443], ["S", "4a", 0.1072, 0.0756, 0.2198]], "relaxed_in": "r²SCAN+rVV10", "starting_structure": "a measured one from the Crystallography Open Database"}, "ground_state": {"method": "r²SCAN+rVV10", "program": "our DFT code", "energy_above_hull_meV_per_atom": 0, "magnetic_order_without_4f_moments": "none"}, "notes_on_the_results": {"notes": ["The conductivity would be 18% higher without four-phonon scattering, and 2% lower in the relaxation-time approximation.", "Our own correction for the longest sound waves, which phono3py's mesh samples poorly, gives 9% of the conductivity.", "The grains' walls are taken to scatter every phonon. The conductivity in grains includes 0.15 W/(m K) of tunnelling, which was calculated again with the walls' scattering added to the modes' widths. The values by axis within one grain include tunnelling.", "Tunnelling isn't calculated again for the mean values without four-phonon scattering and with one isotope of each element, but is held at 0.15 W/(m K).", "By the fitted force constants, the lowest optical mode at Γ is 19 cm⁻¹, moving the atoms mostly along a, with 52% of its kinetic energy on Ho and 38% on S; and the lowest mode of the waves that double the cell, at q = (0, 0, 1/2), is 12 cm⁻¹, moving the atoms mostly along a, with 40% of its kinetic energy on Ho, 30% on S and 24% on Cs. Under 40 cm⁻¹ the fit can be off by tens of cm⁻¹, and can hide a weak instability. A mode can be low because its atoms are heavy, so these shares needn't show which atom is held most loosely.", "At 600 K its phonons are strongly damped. Heat then also shifts their frequencies, which is left out, and can change the value by a third or more.", "A separate calculation of its harmonic spectrum, by frozen waves, found no imaginary mode at its own wavevectors.", "The remaining notes are on the crystal's structure and ground state.", "An estimate puts this formula's other structure higher. It rests on a stored DFT result in our DFT code's r²SCAN, shifted by a fit to the scale of our DFT code's r²SCAN+rVV10. Only the shift depends on a structure that a learned potential relaxed."]}, "run_times": {"this_property": ["Drawing of randomly displaced supercells: 3 s on 4 vCPUs (AMD EPYC).", "Our DFT code, r²SCAN+rVV10 single point, 74 runs: from 11 s (84 atoms, 3 k-points) to 77 s (140 atoms, 8 k-points) on 16 vCPUs (AMD EPYC), summing to 36 min.", "Our DFT code, r²SCAN DFPT permittivity and Born charges with their ground state (28 atoms, 12 k-points, 72-point k-mesh for the field's response in a reduced basis): 4.2 min on 16 vCPUs (AMD EPYC).", "phono3py and FourPhonon, phonon Boltzmann transport with three-phonon scattering and randomly sampled four-phonon processes, after a fit of force constants to given forces (28 atoms, 189 three-phonon q-points): 8.6 min on 16 vCPUs (AMD EPYC).", "Together these used 13 vCPU-hours."]}}